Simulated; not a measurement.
{"formula": "KSi2P3", "space_group": "C2/c", "property": "orbital make-up of the electronic states", "method": {"name": "r²SCAN, with Löwdin's projections of the states", "program": "our DFT code", "known_error": "In our tests on 61 crystals, our DFT code and VASP agreed within 0.05 eV on a centre and 1 point on a share nine times in ten, but another choice of orbitals often changes a share by 10 to 60% of itself, and typically moves a centre by 0.1 eV, or by 0.3 for an early metal's d and 0.7 for a metal's p."}, "notes": ["Our DFT code projects the states on free atoms' orbitals, made orthogonal by Löwdin's method, and our own script averages over energy, so counts and shares are approximate.", "A shell's centre is the mean energy of the middle 80% of its filled states, over all its element's atoms, and its marks are the means around their 10% and 90% points. Its count includes its share of the bonds, so a formally empty shell has one too.", "Energies are from the valence-band top, and states are counted down to −17 eV. A shell may have gaps between its marks, so its centre is a mean and needn't be a level. Weight in a distant band can pull a mark far out, and the centre too.", "The shares of the highest filled and the lowest empty state are means over any states that are degenerate with them. Those within 0.3 eV can differ, since a flatter band nearby can outweigh that state.", "The remaining notes are on the crystal's structure and ground state.", "The gap in r²SCAN is typically 20 to 30% too narrow, by our tests."], "caution": "Some of these results are doubtful; see the notes after them.", "structure": {"cell": {"a": 10.17, "b": 10.169, "c": 21.15, "beta": 96.91}, "sites": [["K", "8f", 0.0791, 0.1877, 0.0678], ["K", "8f", 0.1703, 0.4371, 0.432], ["Si", "4e", 0, 0.0605, 0.25], ["Si", "4e", 0, 0.5643, 0.25], ["Si", "8f", 0.0311, 0.1876, 0.874], ["Si", "8f", 0.2191, 0.4376, 0.6265], ["Si", "8f", 0.2481, 0.1876, 0.75], ["P", "8f", 0.0786, 0.3129, 0.5637], ["P", "8f", 0.1019, 0.4306, 0.185], ["P", "8f", 0.1155, 0.0554, 0.6838], ["P", "8f", 0.1345, 0.1942, 0.3151], ["P", "8f", 0.1487, 0.3197, 0.8162], ["P", "8f", 0.1719, 0.0624, 0.9364]], "relaxed_in": "r²SCAN", "starting_structure": "a measured one from the Crystallography Open Database"}, "values": {"filled_shells": {"K 3p": {"electrons_per_atom": 6.0, "centre_eV": -13.94, "lower_mark_eV": -14.1, "upper_mark_eV": -13.8}, "Si 3p": {"electrons_per_atom": 2.5, "centre_eV": null, "lower_mark_eV": null, "upper_mark_eV": -1.8}, "P 3p": {"electrons_per_atom": 3.9, "centre_eV": -2.67, "lower_mark_eV": -6.9, "upper_mark_eV": -0.4}}, "shares_within_0.3_eV_of_the_valence_band_top_percent": {"P 3p": 89, "Si 3p": 3, "the rest": 8}, "shares_within_0.3_eV_of_the_conduction_band_bottom_percent": {"Si 3p": 50, "P 3p": 10, "the rest": 40}, "shares_of_the_highest_filled_state_percent": {"P 3p": 92, "Si 3p": 2, "the rest": 6}, "shares_of_the_lowest_empty_state_percent": {"Si 3p": 55, "P 3p": 7, "the rest": 38}}, "ground_state": {"method": "r²SCAN", "program": "our DFT code", "energy_above_hull_meV_per_atom": 0, "magnetic_order": "none"}, "notes_on_the_results": {"notes": ["Part of Si 3p lies far down, among the s bands, which pull its lower mark down to −11.2 eV, and can pull its centre too, which comes out at −5.21 eV, so neither is given as a value.", "The highest energy at which K 3p holds most of the states is −13.81 eV, and the next band begins 0.05 eV above that.", "The rest of the states lies in shells that aren't named, such as most elements' outer s, or in no orbital, as between the atoms. At the conduction-band bottom it is so large that the named shells are a poor description. Most metals' empty p shells aren't projected on, so their neighbours' counts and shares take in part of that weight."]}, "run_times": {"this_property": ["Our DFT code, r²SCAN single point with density of states (48 atoms, 48 k-points, 192-point k-mesh for the density of states): 2.9 min on 16 vCPUs (AMD EPYC)."]}}